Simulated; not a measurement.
{"formula": "TlAgAuS2", "space_group": "P2/c", "property": "band gap", "method": {"name": "HSE06, without phonons or spin–orbit coupling, but for the values that name the coupling", "program": "dft", "known_error": "In our tests HSE06 closed several narrow gaps, of up to 0.3 eV, and an optical one of 0.75 eV. A zero can also be false where the real crystal has a lower symmetry."}, "notes": ["The calculation keeps the crystal's symmetry, so it could miss a gap that needs orbitals or charges to order, or atoms to pair."], "structure": {"cell": {"a": 6.763, "b": 4.847, "c": 7.258, "beta": 96.56}, "sites": [["Tl", "2e", 0, 0.4037, 0.25], ["Ag", "2f", 0.5, 0.9903, 0.25], ["Au", "2b", 0.5, 0.5, 0], ["S", "4g", 0.2476, 0.1775, 0.9768]], "relaxed_in": "r²SCAN", "starting_structure": "a calculated one from the Alexandria database"}, "values": {"band_gap_eV": 0.0, "band_gap_with_spin_orbit_eV": 0.0}, "ground_state": {"method": "r²SCAN", "program": "dft", "energy_above_hull_meV_per_atom": 65, "band_gap_eV": 0.0, "band_gap_with_spin_orbit_eV": 0.0, "magnetic_order": "none"}, "notes_on_the_results": {"notes": ["When HSE06 is made self-consistent with spin–orbit coupling, there is still no gap."]}, "run_times": {"this_property": ["HSE06 single point with band energies (10 atoms, 64 k-points, bands at 5 k-points): 30 s on 16 vCPUs (Intel Xeon).", "HSE06 single point (10 atoms, 64 k-points): 21 s on 16 vCPUs (Intel Xeon).", "r²SCAN+SOC single point with band energies (10 atoms, 120 k-points, with a search for the band edges over many further k-points): 20 s on 16 vCPUs (Intel Xeon).", "HSE06+SOC single point (10 atoms, 64 k-points): 5.2 min on 16 vCPUs (Intel Xeon).", "Together these used 1.7 vCPU-hours."]}}